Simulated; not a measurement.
{"formula": "Rh2Al5", "space_group": "P6_3/mmc", "property": "dilute substitutional solute", "of": {"solute": "Si"}, "method": {"name": "r²SCAN supercell, relaxed in a fixed cell and corrected for its strain", "program": "dft", "known_error": "In pure non-magnetic metals, plain r²SCAN missed 22 measured heats of solution by 0.13 eV on average and up to 0.5, 32 changes of volume by 0.6 Å³ and up to 3.8, with transition metals' the worst, and 18 bindings with a vacancy by 0.07 eV and up to 0.2, and all three heats at saturation were 0.3 to 0.7 eV too high; no compound was checked."}, "notes": ["One atom of Si took the place of one of Al or Rh in a supercell of 84 atoms that repeats every 11.1 Å, and the atoms were relaxed in the fixed cell. Each of five unlike sites was calculated.", "An element's sites are numbered in the order in which the structure lists them."], "values": {"replaces": "Al", "site": ["Al", "6h", 0.5282, 0.0564, 0.25], "heat_of_solution_from_its_element_eV": 0.45, "chemical_potential_of_the_replaced_atom_for_that_heat_from_its_element_eV": -0.3, "heat_of_solution_at_saturation_eV": 0.45, "change_of_volume_Å3_per_solute_atom": -1.3}, "structure": {"cell": {"a": 7.898, "c": 7.838}, "sites": [["Rh", "2c", "1/3", "2/3", 0.25], ["Rh", "6h", 0.8703, 0.7406, 0.25], ["Al", "2a", 0, 0, 0], ["Al", "6h", 0.5282, 0.0564, 0.25], ["Al", "12k", 0.192, 0.384, 0.0596]], "relaxed_in": "r²SCAN", "starting_structure": "a calculated one from the Materials Project"}, "ground_state": {"method": "r²SCAN", "program": "dft", "energy_above_hull_meV_per_atom": 0, "magnetic_order": "none"}, "notes_on_the_results": {"notes": ["Its heat of solution on Al2 is 0.45 eV, counted from Si (space group Fd-3m). That is for the growth of the host that favours the solute most, with a chemical potential, counted from the element at 0 K, of −0.30 eV for Al, in equilibrium with solid RhAl from the Materials Project. The heat would be 0.46 eV on Al3, 0.53 eV on Al1, 1.57 eV on Rh1 and 1.79 eV on Rh2, in the growth that favours each. So those differences needn't be site preferences. The Si prefers the site of Al2 to that of Rh1 by 1.82 eV where the host is grown poorest in Al, and the site of Al2 to that of Rh1 by 0.84 eV where it is poorest in Rh. None of the compounds of Si that were calculated would form first in that growth, so the heat at saturation is the same. The higher the heat at saturation, the less dissolves.", "With the Si on Al2, relaxing moves the nearest atoms: 3 Rh by up to 0.11 Å inwards; 4 Al by 0.03 Å outwards. The Si ends 0.16 Å off the site, and as nearest neighbours has 3 Rh at 2.39 to 2.50 Å and 4 Al at 2.74 Å. By the cell's stress and the host's bulk modulus, each atom of Si would shrink the crystal by 1.3 Å³, or 9% of a mean atom's volume. This state has no moments, and no run started with one on the solute.", "On Al3 the Si would change the volume by −1.7 Å³, and has 4 Rh at 2.39 to 2.61 Å and 5 Al at 2.59 to 2.81 Å. On Al1 it would change the volume by −3.1 Å³, and has 6 Rh at 2.60 Å and 6 Al at 2.66 Å. On Rh1 it would change the volume by +3.5 Å³, and has 9 Al at 2.49 to 2.72 Å. On Rh2 it would change the volume by +2.4 Å³, and has 10 Al at 2.51 to 2.80 Å and 2 Rh at 2.62 Å.", "No site between the atoms was calculated. Each cell was relaxed again after the Si had been pushed 0.3 Å off its place, so that no symmetry could hold it. That gained no more than 0.02 eV. A lower form may still have been missed. Zero-point motion and the entropy of vibrations are left out."]}, "run_times": {"this_property": ["Choice of a supercell: 2 s on 16 vCPUs (AMD EPYC).", "r²SCAN single point, 13 runs: from 42 s (84 atoms, 3×3×3 k-mesh, spin-polarised) to 5.2 min (84 atoms, 175 k-points) on 16 vCPUs, summing to 30 min.", "r²SCAN relaxation in a fixed cell, 15 runs (84 atoms, 3×3×3 k-mesh): from 25 s (4 steps) to 2.0 min (6 steps) on 16 vCPUs, summing to 18 min.", "Together these used 13 vCPU-hours.", "Its runs, timed or not, include those on the perfect crystal, but not any shared ones behind its elements' energies and its competing phases."]}}